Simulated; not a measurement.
{"formula": "YScO3", "space_group": "Imma", "property": "refractive index and optical absorption", "method": {"name": "r²SCAN by independent particles, moved to HSE06's gap, without excitons, local fields, phonons or spin–orbit coupling", "program": "dft", "known_error": "In our tests on 54 crystals with direct gaps over 1.2 eV, it missed the refractive index measured below the gap by 3% on average, while Abbe numbers were about a quarter too high, and absorption near the edge was often only half the measured."}, "notes": ["The remaining notes are on the crystal's structure and ground state.", "The gap in r²SCAN is typically 20 to 30% too narrow, by our tests."], "caution": "The crystal's structure or ground state is in some doubt; see the notes after the results.", "values": {"refractive_index_at_long_wavelengths": 2.01, "electronic_permittivity": 4.03, "refractive_index_at_589_nm": 2.04, "refractive_index_at_589_nm_by_polarisation": {"along a": 2.03, "along b": 2.02, "along c": 2.08}, "birefringence_at_long_wavelengths": 0.053, "birefringence_at_589_nm": 0.053, "abbe_number": 40, "onset_of_direct_absorption_at_1_per_μm_eV": 5.8, "onset_above_band_gap_eV": 0.58, "onset_of_direct_absorption_at_10_per_μm_eV": 6.37, "direct_absorption_at_589_nm_per_μm": 0, "efficiency_of_an_ideal_solar_cell_0.5_μm_thick_by_direct_absorption_percent": 0.0}, "structure": {"cell": {"a": 5.605, "b": 8.101, "c": 5.509}, "sites": [["Y", "4e", 0, 0.25, 0.4657], ["Sc", "4a", 0, 0, 0], ["O", "4e", 0, 0.25, 0.8648], ["O", "8g", 0.25, 0.0775, 0.25]], "relaxed_in": "r²SCAN", "starting_structure": "a calculated one from the Alexandria database"}, "ground_state": {"method": "r²SCAN", "program": "dft", "energy_above_hull_meV_per_atom": 83, "magnetic_order": "none"}, "notes_on_the_results": {"notes": ["Every transition is moved up by 1.02 eV, which makes the least direct gap 5.22 eV, as in HSE06. That is also its band gap.", "The transition across r²SCAN's least direct gap, at Γ, is weak: its Kane energy 2|p|²/m is 0.33 eV, as a mean over polarisations (1.0 along a, 0.00 along b and 0.00 along c). The first transition at that point whose mean Kane energy is 1 eV or more lies 0.59 eV higher.", "Direct absorption that is under 1 per μm, but can still matter in a thick piece, begins at the least direct gap of 5.22 eV.", "Some polarisation reaches 1 per μm at 5.34 eV, and at 6.00 eV all of them do, a spread of 0.66 eV. By axis, it is first reached at 5.34 eV along a, 5.82 eV along b and 6.00 eV along c.", "Up to 12 eV, the mean ε₂, smoothed, has peaks of 6.5 at 7.8 eV, 7.0 at 8.8 eV and 6.7 at 10.4 eV.", "The onsets share the error of HSE06's gap. In our tests on crystals other than halides to which it gave 4 to 6 eV, HSE06 missed 14 measured band gaps by 0.4 eV on average, nearly always too narrow, and 28 edges of absorption by as much, either way.", "The remaining notes are on the crystal's structure and ground state.", "Another structure of this formula, one from the Materials Project in space group Pnma, lies 67 meV per atom below the crystal."]}, "run_times": {"this_property": ["HSE06 single point with band energies (10 atoms, 48 k-points, bands at 1 k-point): 7 s on 16 vCPUs (AMD EPYC).", "r²SCAN single point with independent-particle optics, 2 runs (10 atoms, 5×5×5 k-mesh): 7 s (1 k-point for the optics, 38 empty bands) and 1.7 min (49 empty bands) on 4 vCPUs (AMD EPYC).", "Together these used 9.0 vCPU-minutes."]}}